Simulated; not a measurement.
{"film": "amorphous Si₄O₅N₂", "guest": "In", "charge": "+1", "method": "Plane-wave PAW DFT in our DFT code, at Γ, in fixed periodic cells with one added atom of the guest. Many starts were proposed by a learned potential, and r²SCAN found every structure here, with a cutoff of 330 eV, coarse grids and a held total spin. Energies are single points at those structures, with a free spin and the program's search for lower electronic states, in r²SCAN, r²SCAN+rVV10 and PBEsol at 570 eV, and in HSE06 and DD-PBE0 at 510 eV. (The cutoffs are smooth, and the program's warnings quote their upper ends, 10% higher.) Another method may prefer another site, spin or path than r²SCAN's. DD-PBE0 is PBE0 with 1/ε∞ of exact exchange, here 0.39. A full shell with a wide gap was tested for a magnetic state only in r²SCAN. There is no spin–orbit coupling, and no thermal or zero-point term. A cell's highest filled and lowest empty Kohn–Sham levels are given where they lie at the guest, shifted for its images, which can put them outside the gap.", "cells": "The film is modelled by 6 periodic cells, with no surface, which were chosen from 32 for a low energy, a wide gap and few dangling bonds. First learned NEP potentials quenched them from the melt at a median rate of about 4 K/ps and a chosen density, with springs against gas molecules, and the learned PET-MAD-S 1.6 annealed those. r²SCAN, in an earlier build of our DFT code, then aged each by keeping whichever of over 100 local disturbances lowered it, and r²SCAN+rVV10 relaxed it to zero stress. This record uses 2 of them.", "check_against_measurements": "This film and charge haven't been checked. In the method's main check, which it missed, singly charged ions' barriers in SiO₂ and As₂Se₃ were about a quarter too low. Six looser comparisons were from 56% too low to 31% too high, and four disputed or doubtful measurements were missed by factors of 2 to 9.", "known_errors": "Cells' barriers scatter by a median 21% of their mean. A missed chain leaves a barrier too high, and a missed site too low. Searched twice as hard from another seed, 11 barriers under 2.8 eV moved by a mean of 7% (37% at worst). Higher ones are usually too high: 11 moved by a mean of 12% (39% at worst), mostly downwards. The RPA, at r²SCAN's structures, differed from 113 full shells' barriers by a mean of 4%, and VASP's r²SCAN from 14 barriers by 1%. In cells four times as large, 9 barriers at charge +1 moved by a mean of 1.4%, and 3 other saddles weren't found again. Real films have rarer and deeper traps, and other defects, than a few small cells do.", "film_alone": {"atoms_in_a_cell": {"N": 20, "O": 50, "Si": 40}, "density_g_per_cm3": 2.5, "r²SCAN_permittivity_at_Γ_as_a_median_of_three_cells": {"static": 4.71, "optical": 2.55}, "gap_at_Γ_eV": {"r²SCAN": 4.7, "r²SCAN+rVV10": 4.6, "PBEsol": 4.09, "HSE06": 5.65, "DD-PBE0": 7.7}}, "definitions": "A cell's barrier is the highest top on the lowest chain of hops found that takes the guest from its lowest site to a site at least 10 Å away, and counts from the lowest site. The search, in r²SCAN, pulled the guest from the low sites in many directions, ran elastic bands between some of them, converged the saddles that mattered, and relaxed to both sides of each. The other methods were run only at the first site and r²SCAN's one or two highest tops, so they can miss their own highest. It's that atom's own barrier, with no field and no other defect. The charge is the whole cell's, and the barrier has no correction for its images. The film's strain energy is that of its atoms as they stand, with the guest taken away, over the untouched film. Its lasting change compares the last site with the first, each emptied and relaxed. Two of the film's atoms count as bonded up to 0.33 Å over their covalent radii's sum, unless both are Si, Ge, B or P and they share two or more N, O or C neighbours. A bond is listed as broken or made only if their distance also changes by over 0.5 Å, and a metal's contacts with metals, Si or Ge aren't listed.", "this_charge's_mean_energy_over_the_stablest_at_mid-gap_eV": {"r²SCAN": 0.0, "HSE06": 0.0}, "mean_barrier_eV": {"r²SCAN": 2.16, "r²SCAN+rVV10": 2.14, "PBEsol": 2.08, "HSE06": 2.27, "DD-PBE0": 2.26}, "methods_spread_percent_of_r²SCAN's": 9, "methods_agree_on_the_cells'_order": true, "rates": {"about": "log₁₀ of the rate a second of such a move, from each method's mean barrier, with an assumed prefactor of 10¹³ a second, no field, and the film and the charge unchanged. An error of 0.2 eV is 1.5 powers of ten at 400 °C.", "100 °C": {"r²SCAN": -16.2, "r²SCAN+rVV10": -15.9, "PBEsol": -15.1, "HSE06": -17.7, "DD-PBE0": -17.5, "r²SCAN's_slowest_and_fastest_cells": [-20.6, -11.7]}, "400 °C": {"r²SCAN": -3.2, "r²SCAN+rVV10": -3.0, "PBEsol": -2.6, "HSE06": -4.0, "DD-PBE0": -3.9, "r²SCAN's_slowest_and_fastest_cells": [-5.6, -0.7]}}, "by_cell": {"cell 1": {"search": "197 pulls and 5 bands met 18 sites and 4 converged saddles, in 4,430 force calls, of which the last 3,579 gained little or nothing.", "barrier_eV": {"r²SCAN": 1.83, "r²SCAN+rVV10": 1.82, "PBEsol": 1.66, "HSE06": 1.9, "DD-PBE0": 1.89}, "r²SCAN": {"lowest_site": {"film's_bonds_changed": "none", "neighbours_Å": "N 2.54", "guest's_Bader_charge_e": 0.85, "cell's_moment_μB": 0, "highest_filled_level": {"over_the_film's_valence_edge_eV": -0.16, "share_on_the_guest": 0.47}, "lowest_empty_level": {"over_the_film's_valence_edge_eV": 4.17, "share_on_the_guest": 0.47}, "film's_strain_energy_eV": 0.26, "atoms_within_3.6_Å_of_the_guest_xyz": "N -1.59 -1.64 1.11; O -0.34 -0.13 2.74; O 2.04 1.69 1.16; N -1.46 1.03 -2.44; N -0.30 -1.84 -2.47; O -2.94 1.31 -0.30; Si -1.09 -1.57 2.79; Si -1.00 -0.47 -3.27; O 1.01 2.32 -2.40; N 3.56 -0.01 -0.28; O 2.37 -2.12 -1.66"}, "highest_top": {"distance_from_the_lowest_site_Å": 9.5, "film's_bonds_changed_since_then": "none", "neighbours_Å": "O 2.36, O 2.56, O 2.65", "guest's_Bader_charge_e": 0.86, "cell's_moment_μB": 0, "highest_filled_level": {"over_the_film's_valence_edge_eV": -0.02, "share_on_the_guest": 0.49}, "lowest_empty_level": {"over_the_film's_valence_edge_eV": 3.63, "share_on_the_guest": 0.54}, "film's_strain_energy_eV": 0.57, "atoms_within_3.6_Å_of_the_guest_xyz": "O 0.32 1.02 2.10; O -2.30 -0.98 0.55; O 0.62 0.16 -2.58; O -2.02 -0.16 -1.88; N 2.63 -0.68 -0.70; O -0.93 -1.20 2.66; Si -0.85 -0.44 -3.03; Si 2.10 -0.54 -2.36; Si -3.12 -0.31 -0.67; Si 0.21 -0.21 3.21; Si 1.59 2.08 2.08; Si -2.11 -1.99 1.82; Si 3.40 0.80 -0.07; O 2.70 2.07 -0.89"}, "hops": [{"top_eV": 1.83, "neighbours_at_the_top_Å": "O 2.36, O 2.56, O 2.65", "next_site_eV": 1.61, "neighbours_there_Å": "O 2.55, N 2.71", "guest_moves_Å": 10.5, "film's_largest_move_Å": 0.2, "lesser_sites_passed": 4}], "film's_bonds_changed_at_the_end": "none", "lasting_change_in_the_film_eV": 0.0}}, "cell 2": {"search": "5 paths that a learned potential proposed, 250 pulls (15 of them drawing together atoms of the film that had lost a bond) and 8 bands met 34 sites and 20 converged saddles, in 7,124 force calls, of which the last 3,772 gained little or nothing.", "barrier_eV": {"r²SCAN": 2.49, "r²SCAN+rVV10": 2.46, "PBEsol": 2.49, "HSE06": 2.64, "DD-PBE0": 2.63}, "r²SCAN": {"lowest_site": {"film's_bonds_changed": {"broken": {"Si–N": 2, "Si–O": 1}, "made": {"Si–N": 1, "Si–O": 2}}, "neighbours_Å": "N 2.48", "guest's_Bader_charge_e": 0.81, "cell's_moment_μB": 0, "highest_filled_level": {"over_the_film's_valence_edge_eV": -0.54, "share_on_the_guest": 0.41}, "lowest_empty_level": {"over_the_film's_valence_edge_eV": 3.61, "share_on_the_guest": 0.5}, "film's_strain_energy_eV": 0.56, "atoms_within_3.6_Å_of_the_guest_xyz": "N -0.51 2.40 -0.39; N 2.97 0.46 0.17; O 0.17 -0.37 -3.08; O 1.51 2.05 1.88; O -2.65 1.51 0.85; O -1.83 1.11 -2.43; Si -1.58 2.76 0.86; O -1.65 -1.82 2.19; Si -1.05 2.45 -1.94; O 2.36 -2.30 1.20"}, "highest_top": {"distance_from_the_lowest_site_Å": 9.1, "film's_bonds_changed_since_then": {"broken": {"Si–N": 2, "Si–O": 2}, "made": {"Si–N": 2, "Si–O": 1}}, "neighbours_Å": "O 2.29, N 2.33, O 2.63, Si 2.78", "guest's_Bader_charge_e": 0.9, "cell's_moment_μB": 0, "highest_filled_level": {"over_the_film's_valence_edge_eV": -0.02, "share_on_the_guest": 0.41}, "lowest_empty_level": {"over_the_film's_valence_edge_eV": 2.05, "share_on_the_guest": 0.24}, "film's_strain_energy_eV": 2.31, "atoms_within_3.6_Å_of_the_guest_xyz": "O 1.69 -0.48 1.46; N -0.88 -2.15 0.22; O -2.49 0.83 -0.12; Si -0.37 -1.38 -2.39; O -1.34 1.28 2.09; N -1.48 -0.10 -2.48; Si 2.84 0.68 1.04; Si -2.85 -0.06 -1.44; Si -2.81 0.83 1.51; N 2.85 1.75 -0.33; Si 0.04 -3.14 1.25; O -0.75 2.40 -2.35; O 2.78 -1.94 -0.62; O 1.83 1.21 -2.77; O 1.03 -1.27 -3.16; Si -2.04 -2.81 -0.86"}, "hops": [{"top_eV": 2.44, "neighbours_at_the_top_Å": "O 2.42, O 2.44, O 2.59", "next_site_eV": 1.24, "neighbours_there_Å": "O 2.45, O 2.60", "guest_moves_Å": 7.6, "film's_largest_move_Å": 0.6, "lesser_sites_passed": 1}, {"top_eV": 2.46, "neighbours_at_the_top_Å": "O 2.52, O 2.55", "next_site_eV": 1.81, "neighbours_there_Å": "O 2.51, O 2.61", "guest_moves_Å": 0.4, "film's_largest_move_Å": 1.4}, {"top_eV": 2.03, "neighbours_at_the_top_Å": "O 2.52, O 2.54", "next_site_eV": 0.67, "neighbours_there_Å": "O 2.51, O 2.56", "guest_moves_Å": 0.1, "film's_largest_move_Å": 1.1}, {"top_eV": 2.49, "neighbours_at_the_top_Å": "O 2.29, N 2.33, O 2.63, Si 2.78", "next_site_eV": 2.12, "neighbours_there_Å": "O 2.11, N 2.14, Si 2.47, O 2.52", "guest_moves_Å": 2.6, "film's_largest_move_Å": 0.9}], "film's_bonds_changed_at_the_end": {"broken": {"Si–N": 2, "Si–O": 2}, "made": {"Si–N": 2, "Si–O": 1}}, "lasting_change_in_the_film_eV": -0.2}}}, "doubts": ["Some of these results are doubtful; see the notes after them."], "notes_on_the_results": {"doubts": ["In cell 2 a clearly lower chain goes 9.5 Å, so the barrier depends much on the distance that is asked."]}, "run_times": ["further relaxations at one charge, in r²SCAN at the searches' cutoff, in our DFT code, 2 runs (111 atoms): 920 to 1,219 s each on 8 vCPUs (AMD EPYC 9755).", "a stretch of the search for hops, in r²SCAN at the searches' cutoff, in our DFT code, 5 runs (111 atoms): 3 to 7,540 s each on 16 vCPUs (AMD EPYC, Intel Xeon).", "single points in r²SCAN, with the search for lower states, in our DFT code, 6 runs (110 to 111 atoms): 121 to 257 s each on 8 vCPUs (AMD EPYC, Intel Xeon).", "single points in r²SCAN, then r²SCAN+rVV10, then PBEsol, with the search for lower states, in our DFT code, 5 runs (111 atoms): 76 to 303 s each on 8 vCPUs (AMD EPYC, Intel Xeon).", "single points in HSE06, then DD-PBE0, with the search for lower states, in our DFT code, 5 runs (111 atoms): 17 to 22 s each on one H100.", "relaxations of the film with the guest taken out, in r²SCAN at the searches' cutoff, in our DFT code, 2 runs (110 atoms): 166 to 374 s each on 4 vCPUs (AMD EPYC, Intel Xeon).", "searches for saddles and their ends with a learned potential, and not DFT, 2 runs (111 atoms): 427 to 475 s each on one shared H100.", "saddles from proposed paths, in r²SCAN at the searches' cutoff, in our DFT code (111 atoms): 681 s on 8 vCPUs (Intel Xeon).", "bands that could complete a lower chain, in r²SCAN at the searches' cutoff, in our DFT code (111 atoms): 17 s on one H100."]}